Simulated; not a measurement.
{"formula": "Fe6NiIr", "space_group": "P4/mmm", "property": "Bader charges", "method": {"name": "r²SCAN, with Bader's analysis of the density", "program": "our DFT code", "known_error": "In our tests on over 100 crystals, our DFT code's and VASP's mean charges of an element differed by 0.01 e in the median, and by about 0.3 e at most, in perchlorates, where our DFT code's match a calculation with all the electrons."}, "notes": ["Sites are numbered by element in the order of the structure's list, and are given only where an element's atoms differ by 0.05 e or more.", "A Bader charge is not an oxidation state: in a salt it's usually smaller, and in an alloy it also counts how the atoms share the space.", "Our own script averages the atoms' charges, and gives any maximum of the density on a bond between two like atoms of a non-metal or metalloid to those atoms.", "Electrons between the atoms, as in an electride, count as an atom's unless the density has a maximum there.", "The values leave out spin–orbit coupling.", "The remaining notes are on the crystal's structure and ground state.", "r²SCAN puts the magnetic metals Cr, Fe and Co too low in energy beside many of their compounds, so one that has been made can seem unstable, most of all where that element is among its competing phases.", "The magnetic orders were compared without spin–orbit coupling, which is strong on Ir, and can change which is lowest.", "r²SCAN can give a metal moments that are too large, or that the real one lacks, and can choose the wrong order."], "values": {"mean_charges_e": {"Fe": 0.28, "Ni": -0.41, "Ir": -1.25}, "charges_of_unlike_sites_e": {"Fe1": 0.19, "Fe2": 0.03, "Fe3": 0.36}, "mean_basin_volumes_Å3": {"Fe": 11.0, "Ni": 12.7, "Ir": 18.5}}, "structure": {"cell": {"a": 4.099, "c": 5.794}, "sites": [["Fe", "1a", 0, 0, 0], ["Fe", "1d", 0.5, 0.5, 0.5], ["Fe", "4i", 0, 0.5, 0.2564], ["Ni", "1b", 0, 0, 0.5], ["Ir", "1c", 0.5, 0.5, 0]], "relaxed_in": "r²SCAN", "starting_structure": "a calculated one from the Open Quantum Materials Database"}, "ground_state": {"method": "r²SCAN", "program": "our DFT code", "energy_above_hull_meV_per_atom": 22, "magnetic_order": "ferromagnetic"}, "run_times": {"this_property": ["Our DFT code, r²SCAN single point with Bader charges (8 atoms, 864 k-points, spin-polarised): 86 s on 4 vCPUs (AMD EPYC)."]}}